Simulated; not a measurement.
{"series": "Ions by the loss of X from RhMeX, in the gas", "what_changes": "the ligand X", "about": "These values are gathered from the members' own records, and the series may have further members that aren't given here. A pair of members is compared in the methods that have both. The methods disagree on it if two put it in opposite orders, each by more than any stated margin, and it's otherwise too close to tell if one is within that margin. Signs are counted likewise. A percentage is null where the mean size is within the margin. Agreement between methods doesn't show that they're right.", "quantities": [{"quantity": "the threshold at 0 K of dissociative attachment, with the electron on what is lost, in eV", "methods_and_checks": ["A threshold is the least energy that an electron has to bring for the parts at rest, with no barrier or resonance calculated, and a negative one means that the step gives out energy. Single points in PySCF, in a triple-zeta basis with diffuse functions (quadruple zeta for CCSD(T)), on ωB97X-D3(BJ) structures, with a shared spin–orbit shift and, unless the value is vertical, zero-point energy. A member may never have been made. Each ion has the lowest form that any start reached. Other isomers weren't searched for, and may lie lower. Thresholds of attachment aren't checked against measurements."], "members": [{"member": "e⁻ + RhMe2 → RhMe + CH3⁻ (X = Me)", "note": "The singlet of RhMe lies too close to its triplet to be sure of its spin.", "ωB97M-V": 2.27, "PBE0-D3(BJ)": 2.39, "r²SCAN-D4": 2.49, "B2GP-PLYP-D3(BJ)": 2.43, "CCSD(T)": 2.36}, {"member": "e⁻ + RhMeF → RhMe + F⁻ (X = F)", "note": "The singlet of RhMe lies too close to its triplet to be sure of its spin.", "ωB97M-V": 0.55, "PBE0-D3(BJ)": 0.5, "r²SCAN-D4": 0.7, "B2GP-PLYP-D3(BJ)": 0.42, "CCSD(T)": 0.5}, {"member": "e⁻ + RhMeCl → RhMe + Cl⁻ (X = Cl)", "note": "The singlet of RhMe lies too close to its triplet to be sure of its spin.", "ωB97M-V": -0.24, "PBE0-D3(BJ)": -0.21, "r²SCAN-D4": -0.11, "B2GP-PLYP-D3(BJ)": -0.22, "CCSD(T)": -0.21}], "agreement": {"margin": 0.05, "all methods": {"on_each_member's_sign": {"agree": 3, "disagree": 0}, "on_each_pair's_order": {"agree": 3, "disagree": 0}}, "PBE0-D3(BJ) against ωB97M-V": {"on_each_member's_sign": {"agree": 3, "disagree": 0}, "on_each_pair's_order": {"agree": 3, "disagree": 0}, "mean_difference": 0.0333, "mean_absolute_difference_as_percent_of_the_mean_size": 6.5, "mean_absolute_difference_in_changes_between_members_as_percent_of_their_mean_size": 6.8}, "r²SCAN-D4 against ωB97M-V": {"on_each_member's_sign": {"agree": 3, "disagree": 0}, "on_each_pair's_order": {"agree": 3, "disagree": 0}, "mean_difference": 0.167, "mean_absolute_difference_as_percent_of_the_mean_size": 16.3, "mean_absolute_difference_in_changes_between_members_as_percent_of_their_mean_size": 3.6}, "B2GP-PLYP-D3(BJ) against ωB97M-V": {"on_each_member's_sign": {"agree": 3, "disagree": 0}, "on_each_pair's_order": {"agree": 3, "disagree": 0}, "mean_difference": 0.0167, "mean_absolute_difference_as_percent_of_the_mean_size": 10.1, "mean_absolute_difference_in_changes_between_members_as_percent_of_their_mean_size": 11.6}, "CCSD(T) against ωB97M-V": {"on_each_member's_sign": {"agree": 3, "disagree": 0}, "on_each_pair's_order": {"agree": 3, "disagree": 0}, "mean_difference": 0.0233, "mean_absolute_difference_as_percent_of_the_mean_size": 5.6, "mean_absolute_difference_in_changes_between_members_as_percent_of_their_mean_size": 5.6}}}, {"quantity": "the threshold at 0 K of dissociative ionisation, in eV", "methods_and_checks": ["A threshold is the least energy that an electron has to bring for the parts at rest, with no barrier or resonance calculated, and a negative one means that the step gives out energy. Single points in PySCF, in a triple-zeta basis with diffuse functions (quadruple zeta for CCSD(T)), on ωB97X-D3(BJ) structures, with a shared spin–orbit shift and, unless the value is vertical, zero-point energy. A member may never have been made. Each ion has the lowest form that any start reached. Other isomers weren't searched for, and may lie lower. The check that follows covers only the members that are marked as within it. On 16 measured thresholds of dissociative ionisation (of halomethanes, three hydrides and three carbonyls), ωB97M-V is off by a mean of 0.25 eV (2.1%), which passes the limit of 3% that was set beforehand, as do its trends."], "members": [{"member": "e⁻ + RhMe2 → RhMe⁺ + CH3 + 2 e⁻ (X = Me)", "note": "In the reference determinant of CCSD(T), RhMe⁺ is a mixture of spins (⟨S²⟩ is 0.96, against 0.75 for a pure doublet), which makes CCSD(T) and B2GP-PLYP-D3(BJ) less sure.", "ωB97M-V": 10.0, "PBE0-D3(BJ)": 10.21, "r²SCAN-D4": 10.34, "B2GP-PLYP-D3(BJ)": 10.39, "CCSD(T)": 10.28}, {"member": "e⁻ + RhMeF → RhMe⁺ + F + 2 e⁻ (X = F)", "note": "In the reference determinant of CCSD(T), RhMe⁺ is a mixture of spins (⟨S²⟩ is 0.96, against 0.75 for a pure doublet), which makes CCSD(T) and B2GP-PLYP-D3(BJ) less sure.", "ωB97M-V": 11.56, "PBE0-D3(BJ)": 11.62, "r²SCAN-D4": 11.97, "B2GP-PLYP-D3(BJ)": 11.78, "CCSD(T)": 11.7}, {"member": "e⁻ + RhMeCl → RhMe⁺ + Cl + 2 e⁻ (X = Cl)", "note": "In the reference determinant of CCSD(T), RhMe⁺ is a mixture of spins (⟨S²⟩ is 0.96, against 0.75 for a pure doublet), which makes CCSD(T) and B2GP-PLYP-D3(BJ) less sure.", "ωB97M-V": 11.02, "PBE0-D3(BJ)": 11.21, "r²SCAN-D4": 11.45, "B2GP-PLYP-D3(BJ)": 11.3, "CCSD(T)": 11.17}], "agreement": {"margin": 0.05, "all methods": {"on_each_member's_sign": {"agree": 3, "disagree": 0}, "on_each_pair's_order": {"agree": 3, "disagree": 0}}, "PBE0-D3(BJ) against ωB97M-V": {"on_each_member's_sign": {"agree": 3, "disagree": 0}, "on_each_pair's_order": {"agree": 3, "disagree": 0}, "mean_difference": 0.153, "mean_absolute_difference_as_percent_of_the_mean_size": 1.4, "mean_absolute_difference_in_changes_between_members_as_percent_of_their_mean_size": 9.6}, "r²SCAN-D4 against ωB97M-V": {"on_each_member's_sign": {"agree": 3, "disagree": 0}, "on_each_pair's_order": {"agree": 3, "disagree": 0}, "mean_difference": 0.393, "mean_absolute_difference_as_percent_of_the_mean_size": 3.6, "mean_absolute_difference_in_changes_between_members_as_percent_of_their_mean_size": 5.8}, "B2GP-PLYP-D3(BJ) against ωB97M-V": {"on_each_member's_sign": {"agree": 3, "disagree": 0}, "on_each_pair's_order": {"agree": 3, "disagree": 0}, "mean_difference": 0.297, "mean_absolute_difference_as_percent_of_the_mean_size": 2.7, "mean_absolute_difference_in_changes_between_members_as_percent_of_their_mean_size": 10.9}, "CCSD(T) against ωB97M-V": {"on_each_member's_sign": {"agree": 3, "disagree": 0}, "on_each_pair's_order": {"agree": 3, "disagree": 0}, "mean_difference": 0.19, "mean_absolute_difference_as_percent_of_the_mean_size": 1.7, "mean_absolute_difference_in_changes_between_members_as_percent_of_their_mean_size": 9.0}}}, {"quantity": "the threshold at 0 K of dissociative attachment, with the electron on what remains, in eV", "methods_and_checks": ["A threshold is the least energy that an electron has to bring for the parts at rest, with no barrier or resonance calculated, and a negative one means that the step gives out energy. Single points in PySCF, in a triple-zeta basis with diffuse functions (quadruple zeta for CCSD(T)), on ωB97X-D3(BJ) structures, with a shared spin–orbit shift and, unless the value is vertical, zero-point energy. A member may never have been made. Each ion has the lowest form that any start reached. Other isomers weren't searched for, and may lie lower. Thresholds of attachment aren't checked against measurements."], "members": [{"member": "e⁻ + RhMe2 → RhMe⁻ + CH3 (X = Me)", "note": "In the reference determinant of CCSD(T), RhMe⁻ is a mixture of spins (⟨S²⟩ is 1.18, against 0.75 for a pure doublet), which makes CCSD(T) and B2GP-PLYP-D3(BJ) less sure.", "ωB97M-V": 1.52, "PBE0-D3(BJ)": 1.52, "r²SCAN-D4": 1.42, "B2GP-PLYP-D3(BJ)": 1.71, "CCSD(T)": 1.45}, {"member": "e⁻ + RhMeF → RhMe⁻ + F (X = F)", "note": "In the reference determinant of CCSD(T), RhMe⁻ is a mixture of spins (⟨S²⟩ is 1.18, against 0.75 for a pure doublet), which makes CCSD(T) and B2GP-PLYP-D3(BJ) less sure.", "ωB97M-V": 3.08, "PBE0-D3(BJ)": 2.93, "r²SCAN-D4": 3.05, "B2GP-PLYP-D3(BJ)": 3.1, "CCSD(T)": 2.87}, {"member": "e⁻ + RhMeCl → RhMe⁻ + Cl (X = Cl)", "note": "In the reference determinant of CCSD(T), RhMe⁻ is a mixture of spins (⟨S²⟩ is 1.18, against 0.75 for a pure doublet), which makes CCSD(T) and B2GP-PLYP-D3(BJ) less sure.", "ωB97M-V": 2.54, "PBE0-D3(BJ)": 2.51, "r²SCAN-D4": 2.53, "B2GP-PLYP-D3(BJ)": 2.62, "CCSD(T)": 2.34}], "agreement": {"margin": 0.05, "all methods": {"on_each_member's_sign": {"agree": 3, "disagree": 0}, "on_each_pair's_order": {"agree": 3, "disagree": 0}}, "PBE0-D3(BJ) against ωB97M-V": {"on_each_member's_sign": {"agree": 3, "disagree": 0}, "on_each_pair's_order": {"agree": 3, "disagree": 0}, "mean_difference": -0.06, "mean_absolute_difference_as_percent_of_the_mean_size": 2.5, "mean_absolute_difference_in_changes_between_members_as_percent_of_their_mean_size": 9.6}, "r²SCAN-D4 against ωB97M-V": {"on_each_member's_sign": {"agree": 3, "disagree": 0}, "on_each_pair's_order": {"agree": 3, "disagree": 0}, "mean_difference": -0.0467, "mean_absolute_difference_as_percent_of_the_mean_size": 2.0, "mean_absolute_difference_in_changes_between_members_as_percent_of_their_mean_size": 5.8}, "B2GP-PLYP-D3(BJ) against ωB97M-V": {"on_each_member's_sign": {"agree": 3, "disagree": 0}, "on_each_pair's_order": {"agree": 3, "disagree": 0}, "mean_difference": 0.0967, "mean_absolute_difference_as_percent_of_the_mean_size": 4.1, "mean_absolute_difference_in_changes_between_members_as_percent_of_their_mean_size": 10.9}, "CCSD(T) against ωB97M-V": {"on_each_member's_sign": {"agree": 3, "disagree": 0}, "on_each_pair's_order": {"agree": 3, "disagree": 0}, "mean_difference": -0.16, "mean_absolute_difference_as_percent_of_the_mean_size": 6.7, "mean_absolute_difference_in_changes_between_members_as_percent_of_their_mean_size": 9.0}}}]}